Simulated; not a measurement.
{"formula": "Ba3Sr3As4P2", "space_group": "P-62m", "property": "second-order optical susceptibility", "method": {"name": "r²SCAN perturbation theory to third order, for the electrons at low frequency with the ions held, on the structure from r²SCAN+rVV10", "program": "The DFT code, with our own scripts for the figures over directions", "known_error": "In our tests on CdTe, ZnGeP₂, GaAs and ZnO, whose gaps in r²SCAN are under 1.5 eV, the largest entries were 1.2, 1.2, 1.35 and 3.2 times those measured with infrared light (ZnO's by Zu et al., arXiv:2304.14532), and a smaller entry was far rougher."}, "notes": ["The response has local fields but no excitons, and keeps r²SCAN's own gap, which is about 0.6 eV on its k-mesh, though a mesh can miss the band edges.", "d is half of χ⁽²⁾, in Voigt's notation with x along a and z along c. Symmetry, and Kleinman's at low frequency, gives the entries that aren't listed, and all change sign in the inverted crystal.", "A powder's d is Kurtz and Perry's root mean square over orientations, which ignores phase matching. The largest d is a size, without its sign."], "caution": "The crystal's structure or ground state is in some doubt; see the notes after the results.", "values": {"powder_d_pm_per_V": 8.8, "largest_d_with_pump_and_harmonic_polarised_alike_pm_per_V": 12.8, "light_polarised_for_that_d": "along a", "d_pm_per_V": {"d11": -12.8}, "refractive_indices_for_light_polarised": {"across c": 2.496, "along c": 2.983}, "miller_ratio_pm_per_V": 0.038}, "structure": {"cell": {"a": 8.37, "c": 6.387}, "sites": [["Ba", "3f", 0.3568, 0, 0], ["Sr", "3g", 0.6979, 0, 0.5], ["As", "4h", "1/3", "2/3", 0.3048], ["P", "2e", 0, 0, 0.1809]], "relaxed_in": "r²SCAN+rVV10", "starting_structure": "a calculated one from the Open Quantum Materials Database"}, "ground_state": {"method": "r²SCAN+rVV10", "program": "dft", "energy_above_hull_meV_per_atom": 19, "magnetic_order": "none"}, "notes_on_the_results": {"notes": ["Miller's ratio is the powder's d over the cube of the mean linear susceptibility. The run bounds its own numerical error at 0.02 pm/V in an entry of d.", "The remaining notes are on the crystal's structure and ground state.", "At its size, the gap in r²SCAN+rVV10 is typically 20 to 40% too narrow, by our tests, and can be under half the real one."]}, "run_times": {"this_property": ["r²SCAN DFPT Raman tensors and χ⁽²⁾ with their ground state (12 atoms, 36 k-points, 441-point k-mesh for the density and further k-points of its own for the field's response): 15 min on 16 vCPUs (Intel Xeon)."]}}